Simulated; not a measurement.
{"material": "amorphous Si₀.₈Sc₀.₂O₁.₉ on Si", "family": "amorphous insulators on silicon, germanium and other cubic channels", "design": {"channel": "Si", "host": "Si", "guest": "Sc", "share": 0.2, "nitrogen": 0}, "what": "one periodic stack of amorphous Si₀.₈Sc₀.₂O₁.₉ and Si(001), with two interfaces", "formula": "Sc8O92Si120", "method": "A stack is periodic, with two abrupt interfaces on Si(001), and has no native oxide, interlayer, hydrogen or fixed charge. The insulator has just enough extra anions to take the electrons of the faces' cut bonds. The insulator was melted and quenched between the faces by the learned potential PET-MAD, with every mass set to 25 u, under restraints that keep the channel whole, its back bonds free of anions, the anions apart and the film unpolarised. Then r²SCAN relaxed it for up to about eight steps at one k-point, with the channel's inner planes held, and lined up the two sides by the potentials at their atoms. The insulator's edges are medians over 6 cells of the glass alone, which PET-MAD quenched and r²SCAN relaxed. They are from PBE0 with 1/ε∞ of exact exchange, in one snapshot of PET-MAD's zero-point and 300 K vibrations. The channel's edges are HSE06's at r²SCAN's lattice, with the valence edge raised as spin–orbit coupling raises r²SCAN's. The code is our DFT code, but for the channel's lattice and spin–orbit shift and the glass's ε∞, which are VASP's.", "check_against_measurements": {"summary": "This method failed its check, against internal photoemission from one group on 12 channels and photoemission from seven groups on silicon. Between channels, a change in the insulator's conduction edge over the channel's valence edge was 0.68 eV off (root mean square), where 0.5 was allowed and predicting no change gives 0.70. A change of insulator was 0.69 eV off for electrons, against 0.64, and 0.87 for holes, against 0.92. Without silica, both were about twice as far off as predicting no change. Against internal photoemission, the conduction edges of insulators other than silica lay 0.5 eV too low on silicon, on average, and 0.5 eV too high on germanium. Barriers for holes were 0.7 eV too high on average, and Al₂O₃'s and HfO₂'s on silicon 0.9 to 2.3 eV too high. Nine of the alloy channels weren't compared, SiGe among them. The channel's gap, which the barrier for electrons subtracts, is unchecked, as are the density, the permittivity and the bonds.", "properties": {}}, "caveats": ["The potential feels no long-range field, and it sets where the ions near the interface end up, and so the interface's dipole. Melting eight pairs again in r²SCAN moved their mean barriers by up to 0.7 eV, and the standard errors leave that out.", "A stack has a gap if r²SCAN gives it over 0.3 eV at its one k-point. The others are averaged in, and the mean is unsound if they are the majority.", "By our own rule, a cell is partly crystallised if its cations' strongest Bragg peak is over half a perfect crystal's. Glassy ones have 0.15 to 0.4 of it, and some lie between.", "The hybrid's gaps of these glasses can miss those of real films by about 2 eV either way. Silica's is 9.9 eV against a measured 8.9 (Afanas'ev and Stesmans, 2000)."], "against_photoemission": "This very pair wasn't compared. In the check's SiO₂ on Si, the insulator's conduction edge over the channel's valence edge is 0.11 eV below the median of 3 series of measurements (whose values span 0.2 eV), and the barrier for holes is 1.13 eV above the median of 5 series of measurements (whose values span 0.5 eV). This design may miss by another amount.", "this_stack": {"electron_barrier_ev": 2.209, "hole_barrier_ev": 5.728, "r2scan_gap_at_one_k_point_ev": 0.839}, "mean_of_all_stacks": {"electron_barrier_ev": 2.913, "hole_barrier_ev": 5.023, "percent_with_a_gap": 100.0}, "partly_crystallised": false, "strongest_bragg_peak_of_the_cations": 0.235, "mean_atom_of_the_channel_faces": {"bonds_to_insulator_anions": 2.062, "bonds_to_insulator_cations": 0.0, "bonds_along_the_face": 0.0, "share_with_under_four_bonds": 0.0}, "largest_force_left_ev_angstrom": 0.072, "quench_ps": 13.8, "structure_from_learned_potential": {"lattice_angstrom": [[10.88, 0.0, 0.0], [0.0, 10.88, 0.0], [0.0, 0.0, 30.729]], "sites_fractional": [["Si", 0.027, 0.0108, 0.4408], ["Si", 0.2232, 0.2248, 0.439], ["Si", 0.0084, 0.5011, 0.4378], ["Si", 0.2148, 0.7132, 0.4423], ["Si", 0.5363, 0.0152, 0.4376], ["Si", 0.7458, 0.2242, 0.4422], ["Si", 0.5307, 0.507, 0.443], ["Si", 0.7223, 0.7287, 0.4449], ["Si", 0.1198, 0.3645, 0.3947], ["Si", 0.3792, 0.1218, 0.3992], ["Si", 0.13, 0.8685, 0.3977], ["Si", 0.3769, 0.6161, 0.4029], ["Si", 0.6364, 0.37, 0.3984], ["Si", 0.8821, 0.1166, 0.3978], ["Si", 0.6268, 0.8649, 0.3958], ["Si", 0.8677, 0.6236, 0.4], ["Si", 0.9951, 0.2446, 0.3519], ["Si", 0.2536, 0.9979, 0.3543], ["Si", 0.9958, 0.7484, 0.3549], ["Si", 0.2508, 0.4969, 0.3551], ["Si", 0.5003, 0.2515, 0.3548], ["Si", 0.7514, 0.9959, 0.3538], ["Si", 0.4931, 0.7447, 0.3548], ["Si", 0.7512, 0.4995, 0.3536], ["Si", 0.125, 0.125, 0.3098], ["Si", 0.375, 0.375, 0.3098], ["Si", 0.125, 0.625, 0.3098], ["Si", 0.375, 0.875, 0.3098], ["Si", 0.625, 0.125, 0.3098], ["Si", 0.875, 0.375, 0.3098], ["Si", 0.625, 0.625, 0.3098], ["Si", 0.875, 0.875, 0.3098], ["Si", 0.0, 0.0, 0.2655], ["Si", 0.25, 0.25, 0.2655], ["Si", 0.0, 0.5, 0.2655], ["Si", 0.25, 0.75, 0.2655], ["Si", 0.5, 0.0, 0.2655], ["Si", 0.75, 0.25, 0.2655], ["Si", 0.5, 0.5, 0.2655], ["Si", 0.75, 0.75, 0.2655], ["Si", 0.125, 0.375, 0.2213], ["Si", 0.375, 0.125, 0.2213], ["Si", 0.125, 0.875, 0.2213], ["Si", 0.375, 0.625, 0.2213], ["Si", 0.625, 0.375, 0.2213], ["Si", 0.875, 0.125, 0.2213], ["Si", 0.625, 0.875, 0.2213], ["Si", 0.875, 0.625, 0.2213], ["Si", 0.0, 0.25, 0.177], ["Si", 0.25, 0.0, 0.177], ["Si", 0.0, 0.75, 0.177], ["Si", 0.25, 0.5, 0.177], ["Si", 0.5, 0.25, 0.177], ["Si", 0.75, 0.0, 0.177], ["Si", 0.5, 0.75, 0.177], ["Si", 0.75, 0.5, 0.177], ["Si", 0.125, 0.125, 0.1328], ["Si", 0.375, 0.375, 0.1328], ["Si", 0.125, 0.625, 0.1328], ["Si", 0.375, 0.875, 0.1328], ["Si", 0.625, 0.125, 0.1328], ["Si", 0.875, 0.375, 0.1328], ["Si", 0.625, 0.625, 0.1328], ["Si", 0.875, 0.875, 0.1328], ["Si", 0.0002, 0.0054, 0.0869], ["Si", 0.2488, 0.2475, 0.086], ["Si", 0.0037, 0.5023, 0.089], ["Si", 0.2458, 0.7509, 0.0856], ["Si", 0.4957, 0.0039, 0.0859], ["Si", 0.7466, 0.259, 0.0882], ["Si", 0.4984, 0.506, 0.0875], ["Si", 0.7474, 0.754, 0.0873], ["Si", 0.1331, 0.3861, 0.0433], ["Si", 0.3727, 0.1286, 0.0373], ["Si", 0.1205, 0.8809, 0.0402], ["Si", 0.3781, 0.6293, 0.0404], ["Si", 0.6225, 0.3852, 0.0421], ["Si", 0.8841, 0.1459, 0.0444], ["Si", 0.6292, 0.8844, 0.0413], ["Si", 0.8813, 0.6308, 0.0461], ["Si", 0.9869, 0.2963, 0.9974], ["Si", 0.2737, 0.9699, 0.9935], ["Si", 0.9801, 0.7644, 0.9966], ["Si", 0.2829, 0.4754, 0.9958], ["Si", 0.5023, 0.263, 0.9941], ["Si", 0.7246, 0.0571, 0.0055], ["Si", 0.4887, 0.7731, 0.9964], ["Si", 0.7763, 0.4931, 0.002], ["O", 0.1171, 0.035, 0.5891], ["O", 0.8082, 0.3107, 0.8017], ["O", 0.3263, 0.2384, 0.8129], ["Si", 0.0303, 0.2946, 0.7037], ["O", 0.1827, 0.3379, 0.876], ["Si", 0.1488, 0.6314, 0.925], ["O", 0.5337, 0.7588, 0.5691], ["O", 0.056, 0.5985, 0.8829], ["O", 0.8485, 0.1422, 0.6322], ["O", 0.695, 0.6774, 0.8818], ["Si", 0.2269, 0.0968, 0.735], ["O", 0.9644, 0.3177, 0.5591], ["O", 0.4121, 0.6307, 0.6241], ["O", 0.1035, 0.7887, 0.818], ["O", 0.1613, 0.6522, 0.7308], ["O", 0.4831, 0.416, 0.4826], ["O", 0.35, 0.1654, 0.6243], ["Si", 0.2077, 0.0537, 0.8979], ["O", 0.4134, 0.3886, 0.6362], ["Si", 0.8776, 0.3736, 0.5189], ["Si", 0.4508, 0.035, 0.5238], ["O", 0.3344, 0.9333, 0.6167], ["Si", 0.8701, 0.9834, 0.8464], ["Si", 0.8041, 0.1403, 0.6833], ["O", 0.1074, 0.5972, 0.5617], ["O", 0.5457, 0.2699, 0.9421], ["O", 0.3474, 0.7555, 0.7797], ["O", 0.2425, 0.5087, 0.6699], ["Sc", 0.0692, 0.4518, 0.6019], ["Si", 0.8158, 0.9221, 0.9324], ["O", 0.1163, 0.6017, 0.4451], ["O", 0.1869, 0.8065, 0.5735], ["O", 0.5413, 0.81, 0.8358], ["O", 0.8039, 0.2729, 0.4891], ["O", 0.804, 0.0184, 0.5358], ["Si", 0.5608, 0.3577, 0.9013], ["O", 0.9868, 0.9944, 0.8139], ["O", 0.8731, 0.388, 0.9851], ["O", 0.5026, 0.3632, 0.7654], ["O", 0.4617, 0.1707, 0.5019], ["O", 0.2406, 0.0307, 0.6872], ["Si", 0.3861, 0.5197, 0.658], ["O", 0.917, 0.9338, 0.8936], ["O", 0.5536, 0.6358, 0.7748], ["O", 0.2134, 0.9637, 0.8559], ["O", 0.6461, 0.1137, 0.4494], ["O", 0.2098, 0.9966, 0.9458], ["Si", 0.3375, 0.3008, 0.6034], ["Si", 0.1472, 0.6758, 0.8498], ["O", 0.5616, 0.5136, 0.5672], ["O", 0.4953, 0.5464, 0.693], ["Si", 0.51, 0.5121, 0.7484], ["O", 0.9648, 0.4472, 0.485], ["O", 0.7799, 0.9916, 0.6966], ["Si", 0.3152, 0.2743, 0.8653], ["O", 0.9325, 0.3135, 0.8757], ["O", 0.6067, 0.1429, 0.0014], ["O", 0.7737, 0.8087, 0.4859], ["Si", 0.8074, 0.2657, 0.8518], ["O", 0.0379, 0.5937, 0.6502], ["O", 0.6834, 0.3191, 0.8742], ["Si", 0.8649, 0.8938, 0.5166], ["Sc", 0.5779, 0.031, 0.729], ["O", 0.6734, 0.1928, 0.6999], ["Si", 0.6378, 0.6187, 0.9265], ["O", 0.746, 0.5717, 0.9579], ["O", 0.548, 0.7129, 0.9522], ["O", 0.272, 0.3019, 0.4817], ["O", 0.7717, 0.8781, 0.8295], ["O", 0.2365, 0.714, 0.8913], ["O", 0.6845, 0.896, 0.9074], ["Si", 0.4369, 0.2307, 0.7786], ["O", 0.3472, 0.6151, 0.5445], ["O", 0.1946, 0.3282, 0.5935], ["O", 0.7859, 0.4685, 0.5432], ["Si", 0.7828, 0.8793, 0.6587], ["Si", 0.6833, 0.4332, 0.5813], ["Sc", 0.7096, 0.1056, 0.58], ["Si", 0.1164, 0.5548, 0.6945], ["O", 0.804, 0.1153, 0.8506], ["O", 0.0369, 0.3027, 0.6507], ["O", 0.4888, 0.0041, 0.6701], ["O", 0.6676, 0.4778, 0.7332], ["O", 0.4913, 0.9491, 0.4832], ["O", 0.5665, 0.1544, 0.7798], ["O", 0.2244, 0.524, 0.949], ["Si", 0.216, 0.6841, 0.5414], ["O", 0.0462, 0.4382, 0.7177], ["O", 0.3088, 0.9994, 0.5357], ["O", 0.709, 0.9451, 0.6182], ["O", 0.6237, 0.6189, 0.4592], ["O", 0.6924, 0.7639, 0.6692], ["O", 0.6696, 0.2857, 0.5791], ["Si", 0.3536, 0.0425, 0.6537], ["O", 0.3819, 0.37, 0.9845], ["O", 0.1255, 0.1187, 0.4551], ["O", 0.0737, 0.7041, 0.9614], ["O", 0.3811, 0.8697, 0.9807], ["Sc", 0.6919, 0.3044, 0.7563], ["O", 0.7274, 0.4889, 0.6281], ["Si", 0.2323, 0.9516, 0.5772], ["O", 0.3683, 0.1529, 0.7388], ["Sc", 0.0105, 0.7514, 0.6034], ["O", 0.3994, 0.3261, 0.5572], ["O", 0.5596, 0.5019, 0.912], ["O", 0.3226, 0.148, 0.893], ["Sc", 0.5381, 0.8834, 0.6135], ["O", 0.3562, 0.5248, 0.7531], ["O", 0.9205, 0.8415, 0.6475], ["Si", 0.6709, 0.8148, 0.8629], ["Si", 0.4707, 0.6274, 0.5744], ["O", 0.081, 0.1276, 0.8885], ["O", 0.9224, 0.8051, 0.5535], ["O", 0.4394, 0.351, 0.8702], ["Si", 0.2666, 0.6316, 0.77], ["O", 0.0567, 0.2811, 0.9505], ["O", 0.5368, 0.0249, 0.5668], ["O", 0.8983, 0.2251, 0.7127], ["O", 0.7913, 0.0486, 0.9573], ["Sc", 0.0157, 0.1819, 0.6019], ["Si", 0.0599, 0.2725, 0.8981], ["Si", 0.4046, 0.3081, 0.5059], ["O", 0.544, 0.8747, 0.7533], ["O", 0.188, 0.9972, 0.7709], ["Sc", 0.6832, 0.5801, 0.6793], ["O", 0.8672, 0.8235, 0.9673], ["Si", 0.1241, 0.937, 0.8152], ["Si", 0.4973, 0.7715, 0.7871], ["O", 0.974, 0.9409, 0.4834], ["O", 0.2032, 0.5822, 0.8139], ["O", 0.133, 0.2105, 0.7272], ["O", 0.2186, 0.7484, 0.4942]]}, "structure_after_r2scan": {"lattice_angstrom": [[10.88, 0.0, 0.0], [0.0, 10.88, 0.0], [0.0, 0.0, 30.729]], "sites_fractional": [["Si", 0.0289, 0.0154, 0.4419], ["Si", 0.222, 0.2294, 0.441], ["Si", 0.009, 0.5046, 0.4387], ["Si", 0.2183, 0.7093, 0.444], ["Si", 0.5332, 0.017, 0.4365], ["Si", 0.7407, 0.2222, 0.4417], ["Si", 0.5323, 0.5106, 0.4456], ["Si", 0.7204, 0.7357, 0.448], ["Si", 0.1198, 0.3678, 0.3957], ["Si", 0.3771, 0.1266, 0.3999], ["Si", 0.1315, 0.8685, 0.4002], ["Si", 0.3783, 0.6154, 0.4037], ["Si", 0.6349, 0.3729, 0.3997], ["Si", 0.8823, 0.1179, 0.3985], ["Si", 0.6263, 0.8656, 0.3963], ["Si", 0.8675, 0.6288, 0.4025], ["Si", 0.9962, 0.246, 0.3523], ["Si", 0.2533, 0.9984, 0.355], ["Si", 0.997, 0.75, 0.3558], ["Si", 0.2516, 0.4976, 0.3551], ["Si", 0.5004, 0.2532, 0.3549], ["Si", 0.7521, 0.9964, 0.354], ["Si", 0.4938, 0.7443, 0.3547], ["Si", 0.7526, 0.5018, 0.3546], ["Si", 0.125, 0.125, 0.3098], ["Si", 0.375, 0.375, 0.3098], ["Si", 0.125, 0.625, 0.3098], ["Si", 0.375, 0.875, 0.3098], ["Si", 0.625, 0.125, 0.3098], ["Si", 0.875, 0.375, 0.3098], ["Si", 0.625, 0.625, 0.3098], ["Si", 0.875, 0.875, 0.3098], ["Si", 0.0, 0.0, 0.2655], ["Si", 0.25, 0.25, 0.2655], ["Si", 0.0, 0.5, 0.2655], ["Si", 0.25, 0.75, 0.2655], ["Si", 0.5, 0.0, 0.2655], ["Si", 0.75, 0.25, 0.2655], ["Si", 0.5, 0.5, 0.2655], ["Si", 0.75, 0.75, 0.2655], ["Si", 0.125, 0.375, 0.2213], ["Si", 0.375, 0.125, 0.2213], ["Si", 0.125, 0.875, 0.2213], ["Si", 0.375, 0.625, 0.2213], ["Si", 0.625, 0.375, 0.2213], ["Si", 0.875, 0.125, 0.2213], ["Si", 0.625, 0.875, 0.2213], ["Si", 0.875, 0.625, 0.2213], ["Si", 0.0, 0.25, 0.177], ["Si", 0.25, 0.0, 0.177], ["Si", 0.0, 0.75, 0.177], ["Si", 0.25, 0.5, 0.177], ["Si", 0.5, 0.25, 0.177], ["Si", 0.75, 0.0, 0.177], ["Si", 0.5, 0.75, 0.177], ["Si", 0.75, 0.5, 0.177], ["Si", 0.125, 0.125, 0.1328], ["Si", 0.375, 0.375, 0.1328], ["Si", 0.125, 0.625, 0.1328], ["Si", 0.375, 0.875, 0.1328], ["Si", 0.625, 0.125, 0.1328], ["Si", 0.875, 0.375, 0.1328], ["Si", 0.625, 0.625, 0.1328], ["Si", 0.875, 0.875, 0.1328], ["Si", 0.0004, 0.0041, 0.0879], ["Si", 0.2485, 0.2462, 0.0869], ["Si", 0.0032, 0.5013, 0.09], ["Si", 0.2446, 0.7505, 0.0869], ["Si", 0.4961, 0.0013, 0.0865], ["Si", 0.7473, 0.2576, 0.0886], ["Si", 0.498, 0.5048, 0.0885], ["Si", 0.748, 0.7529, 0.0882], ["Si", 0.1294, 0.3826, 0.0449], ["Si", 0.3686, 0.1234, 0.0389], ["Si", 0.1174, 0.8776, 0.0414], ["Si", 0.3736, 0.6264, 0.0427], ["Si", 0.6199, 0.3826, 0.0435], ["Si", 0.883, 0.1399, 0.0454], ["Si", 0.6284, 0.879, 0.042], ["Si", 0.8794, 0.6274, 0.0474], ["Si", 0.9818, 0.2916, 0.0007], ["Si", 0.2707, 0.9647, 0.9961], ["Si", 0.9794, 0.7583, 0.9987], ["Si", 0.279, 0.4723, 0.9993], ["Si", 0.4975, 0.2567, 0.9983], ["Si", 0.7231, 0.0506, 0.0074], ["Si", 0.4849, 0.7663, 0.9997], ["Si", 0.7723, 0.4902, 0.0046], ["O", 0.1064, 0.0168, 0.5875], ["O", 0.794, 0.2931, 0.8052], ["O", 0.3136, 0.2324, 0.814], ["Si", 0.0334, 0.2673, 0.6922], ["O", 0.168, 0.3247, 0.8778], ["Si", 0.1459, 0.6243, 0.9267], ["O", 0.5266, 0.7593, 0.5602], ["O", 0.0503, 0.5885, 0.8856], ["O", 0.8171, 0.1325, 0.6316], ["O", 0.6749, 0.6618, 0.8831], ["Si", 0.2188, 0.0764, 0.7338], ["O", 0.9708, 0.2945, 0.5533], ["O", 0.4533, 0.6439, 0.6249], ["O", 0.0937, 0.775, 0.8199], ["O", 0.1415, 0.6283, 0.7323], ["O", 0.4825, 0.4208, 0.4863], ["O", 0.3397, 0.1769, 0.6302], ["Si", 0.1981, 0.0413, 0.8995], ["O", 0.4265, 0.3996, 0.6396], ["Si", 0.8787, 0.3625, 0.5173], ["Si", 0.4413, 0.0339, 0.5216], ["O", 0.3298, 0.9383, 0.6141], ["Si", 0.8583, 0.9662, 0.8483], ["Si", 0.7935, 0.1296, 0.6838], ["O", 0.1011, 0.5905, 0.5593], ["O", 0.5278, 0.2519, 0.945], ["O", 0.3319, 0.7413, 0.781], ["O", 0.2594, 0.554, 0.6669], ["Sc", 0.053, 0.4352, 0.5952], ["Si", 0.8074, 0.9096, 0.9345], ["O", 0.1156, 0.6022, 0.4527], ["O", 0.1918, 0.7944, 0.5744], ["O", 0.5259, 0.8033, 0.8381], ["O", 0.792, 0.2694, 0.4902], ["O", 0.83, 0.0247, 0.5472], ["Si", 0.547, 0.3412, 0.9048], ["O", 0.9743, 0.9789, 0.8154], ["O", 0.8695, 0.3849, 0.9884], ["O", 0.4897, 0.3538, 0.7662], ["O", 0.4571, 0.1727, 0.5038], ["O", 0.2432, 0.008, 0.6874], ["Si", 0.4013, 0.5369, 0.6576], ["O", 0.9075, 0.9181, 0.8953], ["O", 0.5401, 0.6249, 0.7803], ["O", 0.2002, 0.9529, 0.857], ["O", 0.6435, 0.1113, 0.4529], ["O", 0.2075, 0.9854, 0.9476], ["Si", 0.3418, 0.3139, 0.6081], ["Si", 0.1404, 0.6617, 0.851], ["O", 0.5744, 0.5127, 0.5662], ["O", 0.4984, 0.5571, 0.697], ["Si", 0.5019, 0.5059, 0.7504], ["O", 0.9597, 0.4434, 0.4846], ["O", 0.7789, 0.9808, 0.6964], ["Si", 0.3019, 0.2647, 0.8666], ["O", 0.9168, 0.2957, 0.8799], ["O", 0.6098, 0.142, 0.0059], ["O", 0.7659, 0.8252, 0.4891], ["Si", 0.7932, 0.2475, 0.8551], ["O", 0.0343, 0.5817, 0.6465], ["O", 0.6686, 0.299, 0.8777], ["Si", 0.8694, 0.8985, 0.5186], ["Sc", 0.5595, 0.0223, 0.7301], ["O", 0.667, 0.1785, 0.7054], ["Si", 0.6264, 0.6054, 0.9295], ["O", 0.7398, 0.5673, 0.9603], ["O", 0.5375, 0.6998, 0.9555], ["O", 0.2687, 0.306, 0.4847], ["O", 0.7597, 0.8608, 0.832], ["O", 0.2331, 0.7014, 0.8913], ["O", 0.6759, 0.8787, 0.9102], ["Si", 0.4236, 0.2217, 0.7797], ["O", 0.3436, 0.5956, 0.5523], ["O", 0.2088, 0.3738, 0.6044], ["O", 0.8035, 0.4548, 0.5501], ["Si", 0.7824, 0.8684, 0.6585], ["Si", 0.6872, 0.4246, 0.5833], ["Sc", 0.6908, 0.0978, 0.5812], ["Si", 0.1221, 0.5455, 0.6884], ["O", 0.791, 0.0973, 0.8536], ["O", 0.0314, 0.2535, 0.6396], ["O", 0.4846, 0.0024, 0.6685], ["O", 0.6587, 0.4682, 0.7378], ["O", 0.4839, 0.9491, 0.4817], ["O", 0.5526, 0.1454, 0.7825], ["O", 0.2205, 0.5186, 0.9519], ["Si", 0.2177, 0.6707, 0.542], ["O", 0.07, 0.4098, 0.7028], ["O", 0.2998, 0.9973, 0.5338], ["O", 0.6934, 0.9238, 0.6194], ["O", 0.6243, 0.623, 0.4641], ["O", 0.714, 0.746, 0.6758], ["O", 0.6621, 0.2786, 0.5802], ["Si", 0.3491, 0.0425, 0.6526], ["O", 0.3785, 0.3672, 0.9895], ["O", 0.1249, 0.1238, 0.4586], ["O", 0.074, 0.7024, 0.9626], ["O", 0.3803, 0.8662, 0.9845], ["Sc", 0.6779, 0.2932, 0.7598], ["O", 0.7242, 0.4736, 0.6317], ["Si", 0.2262, 0.9427, 0.5746], ["O", 0.3582, 0.1376, 0.7408], ["Sc", 0.0114, 0.7433, 0.6017], ["O", 0.3962, 0.3225, 0.5601], ["O", 0.5523, 0.4834, 0.918], ["O", 0.311, 0.1371, 0.8932], ["Sc", 0.5228, 0.8706, 0.6094], ["O", 0.3469, 0.5142, 0.7525], ["O", 0.9212, 0.8435, 0.6437], ["Si", 0.6562, 0.8007, 0.865], ["Si", 0.48, 0.6244, 0.5716], ["O", 0.069, 0.1133, 0.8928], ["O", 0.9253, 0.7994, 0.552], ["O", 0.4257, 0.3412, 0.8733], ["Si", 0.2522, 0.6162, 0.7697], ["O", 0.0491, 0.273, 0.9533], ["O", 0.5259, 0.0178, 0.5654], ["O", 0.8964, 0.2174, 0.7074], ["O", 0.7824, 0.038, 0.9581], ["Sc", 0.9729, 0.1381, 0.5912], ["Si", 0.0472, 0.2585, 0.9011], ["Si", 0.4023, 0.3111, 0.508], ["O", 0.5255, 0.8658, 0.7552], ["O", 0.1762, 0.9826, 0.7714], ["Sc", 0.6888, 0.5685, 0.6834], ["O", 0.8635, 0.817, 0.9707], ["Si", 0.1126, 0.9233, 0.816], ["Si", 0.4813, 0.7613, 0.7894], ["O", 0.9748, 0.9508, 0.4861], ["O", 0.1932, 0.5672, 0.8148], ["O", 0.1255, 0.1862, 0.7221], ["O", 0.2398, 0.7407, 0.4964]]}, "definitions": "The barrier for holes is the channel's valence edge less the insulator's, and that for electrons is the insulator's conduction edge less the channel's. By our own rule, the glass's valence edge passes over one filled level for every 20 anions, which in oxides usually puts it 0.2 to 0.7 eV under the highest, and with nitrogen can put it further. Its conduction edge passes over up to as many empty levels that are spread over fewer than ten atoms.", "run_times": ["r²SCAN and HSE06 on the channel's crystal in our DFT code (8 atoms): 26 s on 16 vCPUs (Intel Xeon).", "melt, quench and vibrations of the glass with PET-MAD, 6 runs (116 atoms): 1,742 to 3,213 s each on 4 vCPUs (AMD EPYC, Intel Xeon).", "r²SCAN relaxation of the glass in our DFT code, 6 runs (116 atoms): 104 to 599 s each on 16 vCPUs (AMD EPYC, Intel Xeon).", "levels of the glass in our DFT code, once with HSE06 and twice with dielectric-dependent PBE0, 6 runs (116 atoms): 260 to 508 s each on 16 vCPUs (AMD EPYC, Intel Xeon).", "melt and quench of the insulator on the channel with PET-MAD, 10 runs (220 atoms): 577 to 1,751 s each on 16 vCPUs (AMD EPYC, Intel Xeon).", "r²SCAN relaxation of the stack in our DFT code, 10 runs (220 atoms): 93 to 541 s each on 16 vCPUs (AMD EPYC, Intel Xeon)."]}